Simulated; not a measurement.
{"formula": "CaPtSn", "space_group": "P-62m", "property": "electric field gradients and quadrupole couplings", "method": {"name": "r²SCAN", "program": "dft", "known_error": "These runs use's own PAW data, which differ from the ground state's."}, "notes": ["The gradients are for atoms at rest. Vzz is the tensor's principal value of largest size. A coupling is the size of eQVzz/h, for the isotope's tabulated quadrupole moment Q (Stone, IAEA, INDC(NDS)-0833, 2021). A site's number counts its element's sites in the structure's order.", "Spin–orbit coupling is left out, which can move the gradients at and beside Pt and Sn. In our tests it moved some heavy elements' by next to nothing, and Bi's in Bi₂Se₃ by over half."], "caution": "Some of these results are doubtful; see the notes after them.", "values": {"sites": {"Ca": {"Vzz_1e21_V_per_m2": -1.3, "asymmetry": 0.04, "isotope": "43Ca", "quadrupole_coupling_size_MHz": 1.29, "highest_NQR_line_MHz": 0.276}, "Pt1": {"Vzz_1e21_V_per_m2": -8.09, "asymmetry": 0.0, "Vzz_axis": "along c"}, "Pt2": {"Vzz_1e21_V_per_m2": 40.6, "asymmetry": 0.0, "Vzz_axis": "along c"}, "Sn": {"Vzz_1e21_V_per_m2": 6.45, "asymmetry": 0.4}}}, "structure": {"cell": {"a": 7.395, "c": 4.193}, "sites": [["Ca", "3f", 0.4088, 0, 0], ["Pt", "1a", 0, 0, 0], ["Pt", "2d", "1/3", "2/3", 0.5], ["Sn", "3g", 0.7448, 0, 0.5]], "relaxed_in": "r²SCAN", "starting_structure": "a calculated one from the Open Quantum Materials Database"}, "ground_state": {"method": "r²SCAN", "program": "dft", "energy_above_hull_meV_per_atom": 42, "magnetic_order": "none"}, "notes_on_the_results": {"notes": ["By Löwdin's projections in the DFT code, Pt1's d orbitals hold 9.03 electrons, and dxy + dx²−y² − (dxz + dyz)/2 − dz² is +0.14, with z along the axis of Vzz; Pt2's d orbitals hold 9.19 electrons, and dxy + dx²−y² − (dxz + dyz)/2 − dz² is −0.05, with z along the axis of Vzz. These counts move charge from anions to cations, so they compare only between sites with like neighbours, and to about 0.03 electron. A positive imbalance makes Vzz more positive, but uneven p orbitals, which aren't counted, often outweigh it.", "The gradient at Pt1 and Pt2 is what is left of large parts that cancel.", "At Ca and Sn, a coarser mesh of k-points may change the gradient by up to a quarter, or by 0.04 × 10²¹ V/m² where it is small.", "We haven't compared a gradient at Pt1 and Pt2 with measurement, so the known error doesn't cover it.", "The remaining notes are on the crystal's structure and ground state.", "The crystal lies 42 meV per atom above another structure of this formula, one from the Materials Project in space group Pnma."]}, "run_times": {"this_property": ["r²SCAN single point with electric field gradients (9 atoms, 2,420 k-points): 90 s on 4 vCPUs (Intel Xeon).", "r²SCAN single point with electric field gradients on a coarser k-mesh as a check (9 atoms, 1,215 k-points): 1.9 min on 4 vCPUs (Intel Xeon).", "r²SCAN single point (9 atoms, 588 k-points): 49 s on 4 vCPUs (Intel Xeon).", "Together these used 17 vCPU-minutes."]}}